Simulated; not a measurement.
{"formula": "SiF4", "space_group": "I-43m", "property": "electric field gradients and quadrupole couplings", "method": {"name": "r²SCAN+rVV10", "program": "dft", "known_error": "In our tests on 74 crystals, 83 quadrupole couplings of various elements lay typically 10% from the measured ones, and within 25% four times in five, though small ones can be far off."}, "notes": ["The gradients are for atoms at rest. Vzz is the tensor's principal value of largest size.", "The remaining notes are on the crystal's structure and ground state.", "In a crystal of molecules, the gap in r²SCAN+rVV10 was typically 35 to 45% narrower than by G₀W₀ in our tests."], "caution": "The crystal's structure or ground state is in some doubt; see the notes after the results.", "values": {"sites": {"Si": {"Vzz_1e21_V_per_m2": 0.0}, "F": {"Vzz_1e21_V_per_m2": 11.7, "asymmetry": 0.0, "Vzz_axis": "along ⟨111⟩ (towards a neighbouring Si)"}}}, "structure": {"cell": {"a": 5.242}, "sites": [["Si", "2a", 0, 0, 0], ["F", "8c", 0.172, 0.172, 0.172]], "relaxed_in": "r²SCAN+rVV10", "starting_structure": "a measured one from the Crystallography Open Database"}, "ground_state": {"method": "r²SCAN+rVV10", "program": "dft", "energy_above_hull_meV_per_atom": 0, "magnetic_order": "none"}, "notes_on_the_results": {"notes": ["Among the atoms of F, Vzz lies along 4 different directions.", "By Löwdin's projections, F's p orbital along the axis of Vzz holds 1.79 electrons, and the two across it 1.92 each on average. These counts move charge from anions to cations, so they compare only between sites with like neighbours, and to about 0.03 electron. In our tests an imbalance of under 0.2 electron followed the gradient poorly.", "The remaining notes are on the crystal's structure and ground state.", "Its volume ends 9% smaller than in the measured structure from which it began. The calculation leaves out thermal and zero-point expansion.", "Learned potentials relaxed some other structures of this formula and put them higher, and DFT didn't calculate them, so one may still be lower."]}, "run_times": {"this_property": ["r²SCAN+rVV10 single point with electric field gradients (5 atoms, 8×8×8 k-mesh): 5 s on 4 vCPUs (Intel Xeon).", "r²SCAN+rVV10 single point (5 atoms, 8×8×8 k-mesh): 6 s on 4 vCPUs (Intel Xeon).", "Together these used 44 vCPU-seconds."]}}